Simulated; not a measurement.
{"formula": "C24H22Br6N4O2Pt", "space_group": "P-1", "property": "Bader charges", "method": {"name": "r²SCAN+rVV10, with Bader's analysis of the density", "program": "our DFT code", "known_error": "In our tests on over 100 crystals, our DFT code's and VASP's mean charges of an element differed by 0.01 e in the median, and by about 0.3 e at most, in perchlorates, where our DFT code's match a calculation with all the electrons."}, "notes": ["Sites are numbered by element in the order of the structure's list, and are given only where an element's atoms differ by 0.05 e or more.", "A Bader charge is not an oxidation state: in a salt it's usually smaller, and in an alloy it also counts how the atoms share the space.", "Our own script averages the atoms' charges, and gives any maximum of the density on a bond between two like atoms of a non-metal or metalloid to those atoms.", "The values leave out spin–orbit coupling.", "The remaining notes are on the crystal's structure and ground state.", "In a crystal of molecules, the gap in r²SCAN+rVV10 was typically 35 to 45% narrower than by G₀W₀ in our tests."], "values": {"mean_charges_e": {"N": -1.34, "H": 0.24, "Pt": 0.7, "C": 0.17, "O": -1.23, "Br": -0.38}, "charges_of_unlike_sites_e": {"N1": -1.3, "N2": -1.37, "H1": 0.12, "H2": 0.09, "H3": 0.09, "H4": 0.11, "H5": 0.59, "H6": 0.1, "H7": 0.62, "H8": 0.11, "H9": 0.16, "H10": 0.56, "H11": 0.1, "C1": -0.04, "C2": -0.03, "C3": -0.03, "C4": -0.01, "C5": -0.01, "C6": 0.58, "C7": 0.56, "C8": 0.01, "C9": 0.48, "C10": -0.02, "C11": 0.03, "C12": 0.53}, "mean_basin_volumes_Å3": {"N": 14.2, "H": 4.9, "Pt": 16.1, "C": 10.0, "O": 19.2, "Br": 35.8}}, "structure": {"cell": {"a": 8.198, "b": 9.36, "c": 9.523, "alpha": 82.74, "beta": 72.39, "gamma": 76.35}, "sites": [["N", "2i", 0.3271, 0.2801, 0.4159], ["N", "2i", 0.4506, 0.26, 0.6616], ["H", "2i", 0.091, 0.6597, 0.2813], ["H", "2i", 0.11, 0.7707, 0.4971], ["H", "2i", 0.1443, 0.4336, 0.1457], ["H", "2i", 0.1968, 0.7418, 0.7283], ["H", "2i", 0.2517, -0.0295, 0.5713], ["H", "2i", 0.2911, 0.195, 0.2415], ["H", "2i", 0.3562, 0.0757, 0.4623], ["H", "2i", 0.3338, 0.5854, 0.904], ["H", "2i", 0.4196, 0.865, 0.1964], ["H", "2i", 0.4999, 0.1724, 0.5921], ["H", "2i", 0.4983, 0.6632, 0.0252], ["Pt", "1a", 0, 0, 0], ["C", "2i", 0.1571, 0.5537, 0.3186], ["C", "2i", 0.1877, 0.43, 0.2431], ["C", "2i", 0.1775, 0.6649, 0.5337], ["C", "2i", 0.2112, 0.542, 0.4471], ["C", "2i", 0.2256, 0.6498, 0.6601], ["C", "2i", 0.2719, 0.2951, 0.2966], ["C", "2i", 0.2985, 0.4014, 0.4904], ["C", "2i", 0.3153, 0.511, 0.7068], ["C", "2i", 0.3553, 0.3887, 0.6204], ["C", "2i", 0.368, 0.4916, 0.8367], ["C", "2i", 0.4592, 0.3568, 0.8758], ["C", "2i", 0.502, 0.2416, 0.7835], ["O", "2i", 0.3367, 0.9748, 0.4754], ["Br", "2i", 0.0392, 0.259, 0.9643], ["Br", "2i", 0.0516, 0.9807, 0.2467], ["Br", "2i", 0.3196, 0.9169, 0.8849]], "relaxed_in": "r²SCAN+rVV10", "starting_structure": "a measured one from the Crystallography Open Database"}, "ground_state": {"method": "r²SCAN+rVV10", "program": "our DFT code", "energy_above_hull_meV_per_atom": 202, "magnetic_order": "none"}, "run_times": {"this_property": ["Our DFT code, r²SCAN+rVV10 single point with Bader charges (59 atoms, 72 k-points): 57 s on 16 vCPUs (Intel Xeon)."]}}